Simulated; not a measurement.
{"material": "perovskite SrTiO₃ with 1 Zn for Ti and 2 Ta for Ti in 4 formula units, in the lowest arrangement found, stress-free", "wanted": "its permittivity, soft modes and gap, as a capacitor's dielectric", "series": ["perovskite SrTiO₃ with 1 M for Ti and 2 Ta for Ti in 4 formula units, in the lowest arrangement found, stress-free: M changes", "perovskite SrTiO₃ with n times 1 Zn for Ti and 2 Ta for Ti, in the lowest arrangement found, stress-free: the share changes", "perovskite SrTiO₃ with 1 Zn for Ti in 4 formula units, made neutral, in the lowest arrangement found, stress-free: what makes it neutral changes", "perovskite SrTiO₃ with 1 Zn for Ti and 2 M for Ti in 4 formula units, in the lowest arrangement found, stress-free: M changes"], "method": "Plane-wave PAW DFT in VASP 6.6.1 (a patched build, r10), at 0 K and without spin, in a neutral periodic cell, Sr₄TiZnTa₂O₁₂. It has a cutoff of 600 eV, mostly the GW potentials, a correction for Pulay stress, and 16 k-points, moved a quarter of a step off Γ. The learned potential PET-MAD relaxed all 3 distinct arrangements of the added and missing atoms. It then searched for distortions from 40 shaken starts, and PBEsol relaxed its lowest 3 minima and went on from the lowest. Each functional relaxed the atoms and the lattice itself, and went on downhill wherever a vibration at Γ was unstable, alone or with a strain, whose stiffness was taken from the learned potential. So only distortions with this cell's period were tried. Force constants are by central differences: along all 57 directions in PBEsol, and along the soft and polar ones (16 in r²SCAN+rVV10 and 15 in the LDA) in the others, with PBEsol's between the rest. Optical permittivities and Born charges are by perturbation theory, which VASP doesn't have for meta-GGAs. So each permittivity that is labelled r²SCAN+rVV10 has that functional's structure and forces, but PBEsol's optical part and Born charges on that structure. For fields of 1 MV/cm, the atoms are relaxed at fixed strain under the field's forces on their zero-field Born charges, with the symmetry that the field leaves. Gaps are on a finer mesh through Γ. A hybrid's is for the r²SCAN+rVV10 structure, as PBEsol's gap there plus the hybrid's change from it on a coarse mesh. The dielectric-dependent hybrid is PBE0 with its share of exact exchange set to 1 over PBEsol's mean optical permittivity there. In r²SCAN+rVV10 the force on an atom of Zn has a numerical ripple as it crosses the real-space grid. That was measured by sliding the whole crystal rigidly, at one k-point, and taken off the force constants, though some of it remains in the structure and in the values in a field. ", "definitions": "Permittivities are relative and at fixed strain, for one domain with classical ions at 0 K, and have no part from moving walls, hopping defects or carriers. a, b and c are the conventional axes of the ideal perovskite structure, as this cell deforms them. Where it shears them, values along a, b and c are along the three perpendicular directions that lie nearest to them. A mean is a third of the trace. A numerical range is for every force constant being 0.1 eV/Å² stiffer or softer, and a permittivity is given as over a value where a direction that carries a dipole is too flat to resolve. The permittivity between two fields is the change in electric displacement over the change in field, each applied to the relaxed cell. An axis's soft mode is the lowest transverse vibration that gives at least a tenth of the ions' permittivity along it, or else the one that gives most. Where several give about a tenth, a slight change in the forces can change which that is. A negative frequency is an imaginary one. A polar distortion is one that allows a polarisation which the ions on their ideal sites wouldn't, and may be only a dopant's off-centring. Shifts are from the nearest ideal sites, less the anions' mean shift. Their polarisation has no part from the electrons, and includes that of the atoms that move around a dopant or vacancy, which isn't ferroelectricity. Space groups hold within 0.012 Å, and coordinations are Hoppe's effective ones. A cell's framework is the bonds of the cations on Ti's sites, up to 1.3 times each one's mean length. The cell counts as its phase while it keeps most of the ideal framework's bonds, gains few others, and keeps roughly its shape, so it may be tilted, distorted, or rebuilt around a dopant.", "known_errors": ["Against measurements, where the first method is judged by marks that were set beforehand. In these checks alone, a cell with any polar distortion counts as having a 1/ε of 0, since none of the measured crystals is ferroelectric.", "1/ε of titanates and KTaO₃ at room temperature, in r²SCAN+rVV10, PBEsol and the LDA: 5 values are off by a mean 46%, 61% and 32%, or with signs −43%, −61% and −12% (mark 20%). That misses. Scored again afterwards, with each polar cell's own permittivity: 5 values are off by a mean 36%, 42% and 32%, or with signs −33%, −41% and −12%.", "1/ε of rutile, titanates and BaZrO₃ under 50 K, in r²SCAN+rVV10, PBEsol and the LDA: 6 values are off by a mean 32%, 49% and 31%, or with signs −27%, −49% and −2.7% (mark 20%). That misses.", "1/ε between undoped oxides or their axes, in r²SCAN+rVV10, PBEsol and the LDA: 20 changes are off by 23%, 24% and 26% of their mean size (mark 50%); the sign is right in 20, 20 and 20 of 20 (mark 80%). That passes. Scored again afterwards, with each polar cell's own permittivity: 20 changes are off by 24%, 26% and 26% of their mean size; the sign is right in 20, 19 and 20 of 20.", "1/ε with doping or alloying, in rutile, perovskites and MgO, where Al in rutile has only a sign, in r²SCAN+rVV10, PBEsol and the LDA: 7 changes are off by 132%, 122% and 136% of their mean size (mark 50%); the sign is right in 8, 5 and 7 of 10 (mark 80%). That misses. Scored again afterwards, with each polar cell's own permittivity: 7 changes are off by 62%, 72% and 63% of their mean size; the sign is right in 8, 6 and 7 of 10.", "Whether a crystal, alloy or strained film is ferroelectric when cold, in r²SCAN+rVV10, PBEsol and the LDA: it's right in 17, 15 and 17 of 19 (mark 80%). That passes.", "SrTiO₃'s permittivity between ±1 MV/cm at room temperature, from a fit that is probably extrapolated, and which of two directions in rutile a field lowers more, in r²SCAN+rVV10, PBEsol and the LDA: 1 value is off by 39%, 54% and 17%, or with signs 39%, 54% and 17% (mark 30%); the sign is right in 1, 1 and 1 of 1 (mark 100%). That misses.", "Undoped oxides' soft modes at room temperature, in r²SCAN+rVV10, PBEsol and the LDA: 11 values are off by a mean 17%, 27% and 15%, or with signs −14%, −27% and −9% (mark 15%). That misses.", "Undoped oxides' lattice constants at room temperature, in r²SCAN+rVV10, PBEsol and the LDA: 12 values are off by a mean 0.2%, 0.3% and 1.2%, or with signs −0.2%, −0.3% and −1.2% (mark 0.5%). That passes.", "Undoped oxides' optical permittivity, which for the first method is PBEsol's on its structure, in r²SCAN+rVV10, PBEsol and the LDA: 7 values are off by a mean 15%, 16% and 15%, or with signs 15%, 16% and 15% (mark 10%). That misses.", "Undoped oxides' gaps, mostly optical ones, in HSE06, the dielectric-dependent hybrid, r²SCAN+rVV10, PBEsol and the LDA: 18 values are off by a mean 8%, 6%, 29%, 42% and 40%, or with signs −2.6%, 3.0%, −29%, −42% and −40% (mark 10%); 11 changes are off by 38%, 20%, 38%, 48% and 43% of their mean size (mark 50%); the sign is right in 10, 11, 10, 9 and 10 of 11 (mark 80%). That passes.", "Undoped SrTiO₃ is slightly ferroelectric here in r²SCAN+rVV10 and PBEsol, but not in the LDA, so a change that undoes this can raise its permittivity. The real crystal isn't polar even when cold, because of its ions' quantum motion, which is left out here.", "A ferroelectric cell's permittivity is that of one frozen domain. So a dopant or strain that makes it more polar can lower it here, and yet raise it at room temperature, by bringing the Curie point nearer. No such permittivity has a check against measurements.", "A finer k-mesh moved a soft mode's force constant by up to 0.1 eV/Å² in rutile, anatase and SrTiO₃, which is about 3% of a permittivity of 100, and 30% of one of 1,000. Equivalent axes can differ by as much. Four cases were repeated whole on finer meshes, which moved their gaps by under 1%.", "In the first 63 repeats in Quantum ESPRESSO, with other potentials, PBEsol's 1/ε differed by a median 3%. Soft crystals differed more: KTaO₃'s permittivity was about 330 here and 2,500 there, and BaO's 109 and 75.", "A doped cell is one arrangement, and not an average over them. So the arrangement, and the cell's shape, can decide the sign of a change, and of a trend with the share.", "The learned potential slightly favours polar forms. Of the first 135 cells that were searched again from another seed, two ended lower, by 1 and 4 meV per formula unit. "], "doubts": ["Some of these results are doubtful; see the notes after them."], "principal_static_permittivities": {"PBEsol": [157, 259, 370], "LDA": [113, 123, 208]}, "its_share_of_the_ions'_permittivity": {"PBEsol": [0.32, 0.25, 0.79], "LDA": [0.7, 0.18, 0.69]}, "the_cell's_lowest_and_highest_optical_vibration_per_cm": {"PBEsol": [42, 828]}, "gap_eV": {"PBEsol": 1.37, "LDA": 1.18, "HSE06": 2.91, "dielectric-dependent hybrid": 3.12}, "dielectric-dependent_hybrid's_share_of_exact_exchange": 0.194, "space_group": {"r²SCAN+rVV10": "P1, with a polar distortion", "PBEsol": "P1, with a polar distortion", "LDA": "P-1"}, "a_b_c_A": {"PBEsol": [3.965, 3.969, 3.961], "LDA": [3.925, 3.934, 3.924]}, "angles_deg": {"PBEsol": [89.8, 89.9, 90.1], "LDA": [89.8, 89.9, 90.2]}, "volume_per_formula_unit_A3": {"PBEsol": 62.34, "LDA": 60.59}, "polarisation_of_the_ions'_shifts_by_formal_charges_uC_per_cm2": {"LDA": 0.0}, "changes": {"from": "perovskite SrTiO₃, stress-free", "the gap, in eV": {"PBEsol": -0.75, "LDA": -0.8, "HSE06": -0.58, "dielectric-dependent hybrid": -0.3, "methods_agree_on_the_sign": "yes"}}, "notes_on_the_results": {"doubts": ["In r²SCAN+rVV10 and PBEsol a vibration that carries a dipole is so soft that the static permittivity along c (the most polarisable axis in PBEsol) is uncertain by more than 20%.", "The functionals differ more than twofold on the static permittivity along c (the most polarisable axis in PBEsol).", "The cell has a polar distortion in r²SCAN+rVV10 and PBEsol but not in the LDA, so their static permittivities lie on opposite sides of a polar instability.", "In r²SCAN+rVV10 and PBEsol the cell is polar, so its permittivity may be a frozen ferroelectric's, and far from that at room temperature."]}, "run_times": ["a search with the learned potential PET-MAD (20 atoms): 102 s on 16 vCPUs (Intel Xeon).", "PBEsol relaxation in VASP, 4 runs (20 atoms): 281 to 367 s each on 16 vCPUs (AMD EPYC, Intel Xeon).", "PBEsol forces on displaced atoms in VASP, 7 runs (20 atoms): 848 to 1,489 s each on 16 vCPUs (AMD EPYC, Intel Xeon).", "r²SCAN+rVV10 relaxation in VASP, 2 runs (20 atoms): 767 to 1,322 s each on 16 vCPUs (AMD EPYC, Intel Xeon).", "PBEsol permittivity and Born charges by perturbation theory in VASP, 2 runs (20 atoms): 463 to 781 s each on 16 vCPUs (AMD EPYC, Intel Xeon).", "r²SCAN+rVV10 forces on displaced atoms in VASP, 6 runs (20 atoms): 690 to 805 s each on 16 vCPUs (AMD EPYC, Intel Xeon).", "r²SCAN+rVV10 forces on a crystal that slides across the grid in VASP (20 atoms): 715 s on 16 vCPUs (Intel Xeon).", "r²SCAN+rVV10 relaxation under constant forces in VASP, 4 runs (20 atoms): 592 to 1,359 s each on 16 vCPUs (AMD EPYC, Intel Xeon).", "r²SCAN+rVV10 levels on a fine mesh in VASP (20 atoms): 346 s on 16 vCPUs (AMD EPYC).", "PBEsol relaxation under constant forces in VASP, 2 runs (20 atoms): 375 to 1,035 s each on 16 vCPUs (AMD EPYC, Intel Xeon).", "PBEsol levels on a fine mesh in VASP, 2 runs (20 atoms): 244 to 266 s each on 16 vCPUs (AMD EPYC).", "LDA relaxation in VASP (20 atoms): 503 s on 16 vCPUs (AMD EPYC).", "LDA forces on displaced atoms in VASP, 2 runs (20 atoms): 537 to 793 s each on 16 vCPUs (AMD EPYC).", "LDA permittivity and Born charges by perturbation theory in VASP (20 atoms): 801 s on 16 vCPUs (AMD EPYC).", "LDA relaxation under constant forces in VASP (20 atoms): 193 s on 16 vCPUs (Intel Xeon).", "LDA levels on a fine mesh in VASP (20 atoms): 219 s on 16 vCPUs (AMD EPYC).", "HSE06 single point in VASP (20 atoms): 1,214 s on 32 vCPUs (Intel Xeon).", "dielectric-dependent hybrid single point in VASP (20 atoms): 881 s on 32 vCPUs (Intel Xeon)."]}